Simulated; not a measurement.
{"series": "on α-cristobalite SiO₂(101) with 4.9 single silanols per nm²: a precursor of Si binds at O–H and loses Cl as HCl", "what_changes": "the rest of the precursor", "about": "These values are gathered from the members' own records, and the series may have further members that aren't given here. A pair of members is compared in the methods that have both. The methods disagree on it if two put it in opposite orders, each by more than any stated margin, and it's otherwise too close to tell if one is within that margin. Signs are counted likewise. A percentage is null where the mean size is within the margin. Agreement between methods doesn't show that they're right.", "quantities": [{"quantity": "the barrier from the lowest earlier minimum on the surface to the saddle, in eV", "methods_and_checks": ["Plane-wave PAW DFT on slabs in the DFT code, with no zero-point terms. A learned potential proposed the structures, r²SCAN+rVV10 converged them, and any other method is a single point on those. This sort of step missed our check against measurements. Against 4 measured apparent activation energies, of silanes with silica's OH and of water with Al–CH₃, with zero-point terms added, r²SCAN+rVV10 was off by 0.27 eV on average (31% of their mean size), and too low in 2. On the same structures the error was 0.26 eV (30%) in HSE06-D3(BJ), 0.28 eV (33%) in rev-vdW-DF2, 0.48 eV (56%) in RPBE. Of 5 differences over 0.3 eV between those cases, r²SCAN+rVV10 had the right sign in 3, and was off by 0.45 eV (55%) on average. One reference was measured in supercritical CO₂, and one is our slope through two measured rates. No barrier of a metal precursor, or on a nitride, was checked. As a rough test of energies, one molecule's ligand exchanges in r²SCAN+rVV10 released this share of a whole cycle's measured heat, which includes the film's condensation: 72% for Al₂O₃. RPBE has no dispersion term, so can put a state that dispersion binds, as it does a large adsorbed molecule, far too high. The methods' agreement is therefore also counted without it. A value “on a cluster” is a hybrid's on the slab, corrected to the named method on a cluster that is cut from it, and so isn't independent of that hybrid's."], "members": [{"member": "Si(nPr)Cl₃", "note": "Its own record lists a doubt.", "r²SCAN+rVV10": 0.8, "CCSD(T) on a cluster": 0.9, "HSE06-D3(BJ)": 0.84, "rev-vdW-DF2": 0.82, "RPBE": 1.06, "ωB97M-V": 0.82}, {"member": "SiCl₄", "r²SCAN+rVV10": 0.86, "CCSD(T) on a cluster": 0.99, "HSE06-D3(BJ)": 0.87, "rev-vdW-DF2": 0.86, "RPBE": 1.13, "ωB97M-V": 0.92}, {"member": "SiHCl₃", "r²SCAN+rVV10": 0.74, "CCSD(T) on a cluster": 0.86, "HSE06-D3(BJ)": 0.79, "rev-vdW-DF2": 0.79, "RPBE": 0.96, "ωB97M-V": 0.79}, {"member": "SiMe₃Cl", "r²SCAN+rVV10": 1.03, "CCSD(T) on a cluster": 1.12, "HSE06-D3(BJ)": 1.09, "rev-vdW-DF2": 1.0, "RPBE": 1.27, "ωB97M-V": 1.05}, {"member": "Si₂Cl₆", "r²SCAN+rVV10": 0.73, "CCSD(T) on a cluster": 0.88, "HSE06-D3(BJ)": 0.72, "rev-vdW-DF2": 0.73, "RPBE": 1.0, "ωB97M-V": 0.8}], "agreement": {"margin": 0.03, "all methods but CCSD(T) on a cluster and RPBE": {"on_each_member's_sign": {"agree": 5, "disagree": 0}, "on_each_pair's_order": {"agree": 6, "disagree": 0, "too_close_to_tell": 4}}, "all methods": {"on_each_member's_sign": {"agree": 5, "disagree": 0}, "on_each_pair's_order": {"agree": 6, "disagree": 1, "too_close_to_tell": 3}}, "HSE06-D3(BJ) against r²SCAN+rVV10": {"on_each_member's_sign": {"agree": 5, "disagree": 0}, "on_each_pair's_order": {"agree": 8, "disagree": 0, "too_close_to_tell": 2}, "mean_difference": 0.03, "mean_absolute_difference_as_percent_of_the_mean_size": 4.1, "mean_absolute_difference_in_changes_between_members_as_percent_of_their_mean_size": 25.0}, "rev-vdW-DF2 against r²SCAN+rVV10": {"on_each_member's_sign": {"agree": 5, "disagree": 0}, "on_each_pair's_order": {"agree": 8, "disagree": 0, "too_close_to_tell": 2}, "mean_difference": 0.008, "mean_absolute_difference_as_percent_of_the_mean_size": 2.4, "mean_absolute_difference_in_changes_between_members_as_percent_of_their_mean_size": 25.0}, "ωB97M-V against r²SCAN+rVV10": {"on_each_member's_sign": {"agree": 5, "disagree": 0}, "on_each_pair's_order": {"agree": 7, "disagree": 0, "too_close_to_tell": 3}, "mean_difference": 0.044, "mean_absolute_difference_as_percent_of_the_mean_size": 5.3, "mean_absolute_difference_in_changes_between_members_as_percent_of_their_mean_size": 19.4}, "CCSD(T) on a cluster against r²SCAN+rVV10": {"on_each_member's_sign": {"agree": 5, "disagree": 0}, "on_each_pair's_order": {"agree": 8, "disagree": 0, "too_close_to_tell": 2}, "mean_difference": 0.118, "mean_absolute_difference_as_percent_of_the_mean_size": 14.2, "mean_absolute_difference_in_changes_between_members_as_percent_of_their_mean_size": 20.8}, "RPBE against r²SCAN+rVV10": {"on_each_member's_sign": {"agree": 5, "disagree": 0}, "on_each_pair's_order": {"agree": 9, "disagree": 0, "too_close_to_tell": 1}, "mean_difference": 0.252, "mean_absolute_difference_as_percent_of_the_mean_size": 30.3, "mean_absolute_difference_in_changes_between_members_as_percent_of_their_mean_size": 18.1}}}, {"quantity": "the largest rise on the whole way from the reactants to the products, any desorption included, in eV", "methods_and_checks": ["Plane-wave PAW DFT on slabs in the DFT code, with no zero-point terms. A learned potential proposed the structures, r²SCAN+rVV10 converged them, and any other method is a single point on those. This sort of step missed our check against measurements. Against 4 measured apparent activation energies, of silanes with silica's OH and of water with Al–CH₃, with zero-point terms added, r²SCAN+rVV10 was off by 0.27 eV on average (31% of their mean size), and too low in 2. On the same structures the error was 0.26 eV (30%) in HSE06-D3(BJ), 0.28 eV (33%) in rev-vdW-DF2, 0.48 eV (56%) in RPBE. Of 5 differences over 0.3 eV between those cases, r²SCAN+rVV10 had the right sign in 3, and was off by 0.45 eV (55%) on average. One reference was measured in supercritical CO₂, and one is our slope through two measured rates. No barrier of a metal precursor, or on a nitride, was checked. As a rough test of energies, one molecule's ligand exchanges in r²SCAN+rVV10 released this share of a whole cycle's measured heat, which includes the film's condensation: 72% for Al₂O₃. RPBE has no dispersion term, so can put a state that dispersion binds, as it does a large adsorbed molecule, far too high. The methods' agreement is therefore also counted without it. A value “on a cluster” is a hybrid's on the slab, corrected to the named method on a cluster that is cut from it, and so isn't independent of that hybrid's."], "members": [{"member": "Si(nPr)Cl₃", "note": "Its own record lists a doubt.", "r²SCAN+rVV10": 0.8, "CCSD(T) on a cluster": 0.9, "HSE06-D3(BJ)": 0.84, "rev-vdW-DF2": 0.82, "RPBE": 1.32, "ωB97M-V": 0.82}, {"member": "SiCl₄", "r²SCAN+rVV10": 0.86, "CCSD(T) on a cluster": 0.99, "HSE06-D3(BJ)": 0.87, "rev-vdW-DF2": 0.86, "RPBE": 1.38, "ωB97M-V": 0.92}, {"member": "SiHCl₃", "r²SCAN+rVV10": 0.74, "CCSD(T) on a cluster": 0.86, "HSE06-D3(BJ)": 0.79, "rev-vdW-DF2": 0.79, "RPBE": 1.15, "ωB97M-V": 0.79}, {"member": "SiMe₃Cl", "r²SCAN+rVV10": 1.03, "CCSD(T) on a cluster": 1.12, "HSE06-D3(BJ)": 1.09, "rev-vdW-DF2": 1.0, "RPBE": 1.38, "ωB97M-V": 1.05}, {"member": "Si₂Cl₆", "r²SCAN+rVV10": 0.73, "CCSD(T) on a cluster": 0.88, "HSE06-D3(BJ)": 0.72, "rev-vdW-DF2": 0.73, "RPBE": 1.51, "ωB97M-V": 0.8}], "agreement": {"margin": 0.03, "all methods but CCSD(T) on a cluster and RPBE": {"on_each_member's_sign": {"agree": 5, "disagree": 0}, "on_each_pair's_order": {"agree": 6, "disagree": 0, "too_close_to_tell": 4}}, "all methods": {"on_each_member's_sign": {"agree": 5, "disagree": 0}, "on_each_pair's_order": {"agree": 3, "disagree": 4, "too_close_to_tell": 3}}, "HSE06-D3(BJ) against r²SCAN+rVV10": {"on_each_member's_sign": {"agree": 5, "disagree": 0}, "on_each_pair's_order": {"agree": 8, "disagree": 0, "too_close_to_tell": 2}, "mean_difference": 0.03, "mean_absolute_difference_as_percent_of_the_mean_size": 4.1, "mean_absolute_difference_in_changes_between_members_as_percent_of_their_mean_size": 25.0}, "rev-vdW-DF2 against r²SCAN+rVV10": {"on_each_member's_sign": {"agree": 5, "disagree": 0}, "on_each_pair's_order": {"agree": 8, "disagree": 0, "too_close_to_tell": 2}, "mean_difference": 0.008, "mean_absolute_difference_as_percent_of_the_mean_size": 2.4, "mean_absolute_difference_in_changes_between_members_as_percent_of_their_mean_size": 25.0}, "ωB97M-V against r²SCAN+rVV10": {"on_each_member's_sign": {"agree": 5, "disagree": 0}, "on_each_pair's_order": {"agree": 7, "disagree": 0, "too_close_to_tell": 3}, "mean_difference": 0.044, "mean_absolute_difference_as_percent_of_the_mean_size": 5.3, "mean_absolute_difference_in_changes_between_members_as_percent_of_their_mean_size": 19.4}, "CCSD(T) on a cluster against r²SCAN+rVV10": {"on_each_member's_sign": {"agree": 5, "disagree": 0}, "on_each_pair's_order": {"agree": 8, "disagree": 0, "too_close_to_tell": 2}, "mean_difference": 0.118, "mean_absolute_difference_as_percent_of_the_mean_size": 14.2, "mean_absolute_difference_in_changes_between_members_as_percent_of_their_mean_size": 20.8}, "RPBE against r²SCAN+rVV10": {"on_each_member's_sign": {"agree": 5, "disagree": 0}, "on_each_pair's_order": {"agree": 5, "disagree": 3, "too_close_to_tell": 2}, "mean_difference": 0.516, "mean_absolute_difference_as_percent_of_the_mean_size": 62.0, "mean_absolute_difference_in_changes_between_members_as_percent_of_their_mean_size": 134.7}}}, {"quantity": "the saddle's energy from the gas, in eV", "methods_and_checks": ["Plane-wave PAW DFT on slabs in the DFT code, with no zero-point terms. A learned potential proposed the structures, r²SCAN+rVV10 converged them, and any other method is a single point on those. This sort of step missed our check against measurements. Against 4 measured apparent activation energies, of silanes with silica's OH and of water with Al–CH₃, with zero-point terms added, r²SCAN+rVV10 was off by 0.27 eV on average (31% of their mean size), and too low in 2. On the same structures the error was 0.26 eV (30%) in HSE06-D3(BJ), 0.28 eV (33%) in rev-vdW-DF2, 0.48 eV (56%) in RPBE. Of 5 differences over 0.3 eV between those cases, r²SCAN+rVV10 had the right sign in 3, and was off by 0.45 eV (55%) on average. One reference was measured in supercritical CO₂, and one is our slope through two measured rates. No barrier of a metal precursor, or on a nitride, was checked. As a rough test of energies, one molecule's ligand exchanges in r²SCAN+rVV10 released this share of a whole cycle's measured heat, which includes the film's condensation: 72% for Al₂O₃. RPBE has no dispersion term, so can put a state that dispersion binds, as it does a large adsorbed molecule, far too high. The methods' agreement is therefore also counted without it. A value “on a cluster” is a hybrid's on the slab, corrected to the named method on a cluster that is cut from it, and so isn't independent of that hybrid's."], "members": [{"member": "Si(nPr)Cl₃", "note": "Its own record lists a doubt.", "r²SCAN+rVV10": 0.19, "CCSD(T) on a cluster": 0.25, "HSE06-D3(BJ)": 0.13, "rev-vdW-DF2": 0.28, "RPBE": 1.32, "ωB97M-V": 0.18}, {"member": "SiCl₄", "r²SCAN+rVV10": 0.45, "CCSD(T) on a cluster": 0.54, "HSE06-D3(BJ)": 0.38, "rev-vdW-DF2": 0.51, "RPBE": 1.38, "ωB97M-V": 0.47}, {"member": "SiHCl₃", "r²SCAN+rVV10": 0.32, "CCSD(T) on a cluster": 0.41, "HSE06-D3(BJ)": 0.26, "rev-vdW-DF2": 0.41, "RPBE": 1.15, "ωB97M-V": 0.34}, {"member": "SiMe₃Cl", "r²SCAN+rVV10": 0.46, "CCSD(T) on a cluster": 0.56, "HSE06-D3(BJ)": 0.43, "rev-vdW-DF2": 0.48, "RPBE": 1.38, "ωB97M-V": 0.47}, {"member": "Si₂Cl₆", "r²SCAN+rVV10": 0.13, "CCSD(T) on a cluster": 0.23, "HSE06-D3(BJ)": 0.04, "rev-vdW-DF2": 0.25, "RPBE": 1.51, "ωB97M-V": 0.14}], "agreement": {"margin": 0.03, "all methods but CCSD(T) on a cluster and RPBE": {"on_each_member's_sign": {"agree": 5, "disagree": 0}, "on_each_pair's_order": {"agree": 8, "disagree": 0, "too_close_to_tell": 2}}, "all methods": {"on_each_member's_sign": {"agree": 5, "disagree": 0}, "on_each_pair's_order": {"agree": 4, "disagree": 5, "too_close_to_tell": 1}}, "HSE06-D3(BJ) against r²SCAN+rVV10": {"on_each_member's_sign": {"agree": 5, "disagree": 0}, "on_each_pair's_order": {"agree": 9, "disagree": 0, "too_close_to_tell": 1}, "mean_difference": -0.062, "mean_absolute_difference_as_percent_of_the_mean_size": 20.0, "mean_absolute_difference_in_changes_between_members_as_percent_of_their_mean_size": 14.1}, "rev-vdW-DF2 against r²SCAN+rVV10": {"on_each_member's_sign": {"agree": 5, "disagree": 0}, "on_each_pair's_order": {"agree": 8, "disagree": 0, "too_close_to_tell": 2}, "mean_difference": 0.076, "mean_absolute_difference_as_percent_of_the_mean_size": 24.5, "mean_absolute_difference_in_changes_between_members_as_percent_of_their_mean_size": 25.0}, "ωB97M-V against r²SCAN+rVV10": {"on_each_member's_sign": {"agree": 5, "disagree": 0}, "on_each_pair's_order": {"agree": 9, "disagree": 0, "too_close_to_tell": 1}, "mean_difference": 0.01, "mean_absolute_difference_as_percent_of_the_mean_size": 4.5, "mean_absolute_difference_in_changes_between_members_as_percent_of_their_mean_size": 7.6}, "CCSD(T) on a cluster against r²SCAN+rVV10": {"on_each_member's_sign": {"agree": 5, "disagree": 0}, "on_each_pair's_order": {"agree": 8, "disagree": 0, "too_close_to_tell": 2}, "mean_difference": 0.088, "mean_absolute_difference_as_percent_of_the_mean_size": 28.4, "mean_absolute_difference_in_changes_between_members_as_percent_of_their_mean_size": 9.8}, "RPBE against r²SCAN+rVV10": {"on_each_member's_sign": {"agree": 5, "disagree": 0}, "on_each_pair's_order": {"agree": 4, "disagree": 5, "too_close_to_tell": 1}, "mean_difference": 1.04, "mean_absolute_difference_as_percent_of_the_mean_size": 334.8, "mean_absolute_difference_in_changes_between_members_as_percent_of_their_mean_size": 142.4}}}, {"quantity": "the adsorption energy, in eV", "methods_and_checks": ["Plane-wave PAW DFT on slabs in the DFT code, with no zero-point terms. A learned potential proposed the structures, r²SCAN+rVV10 converged them, and any other method is a single point on those. This sort of step missed our check against measurements. Against 4 measured apparent activation energies, of silanes with silica's OH and of water with Al–CH₃, with zero-point terms added, r²SCAN+rVV10 was off by 0.27 eV on average (31% of their mean size), and too low in 2. On the same structures the error was 0.26 eV (30%) in HSE06-D3(BJ), 0.28 eV (33%) in rev-vdW-DF2, 0.48 eV (56%) in RPBE. Of 5 differences over 0.3 eV between those cases, r²SCAN+rVV10 had the right sign in 3, and was off by 0.45 eV (55%) on average. One reference was measured in supercritical CO₂, and one is our slope through two measured rates. No barrier of a metal precursor, or on a nitride, was checked. As a rough test of energies, one molecule's ligand exchanges in r²SCAN+rVV10 released this share of a whole cycle's measured heat, which includes the film's condensation: 72% for Al₂O₃. RPBE has no dispersion term, so can put a state that dispersion binds, as it does a large adsorbed molecule, far too high. The methods' agreement is therefore also counted without it. A value “on a cluster” is a hybrid's on the slab, corrected to the named method on a cluster that is cut from it, and so isn't independent of that hybrid's."], "members": [{"member": "Si(nPr)Cl₃", "note": "Its own record lists a doubt.", "r²SCAN+rVV10": -0.61, "CCSD(T) on a cluster": -0.65, "HSE06-D3(BJ)": -0.71, "rev-vdW-DF2": -0.54, "RPBE": 0.26, "ωB97M-V": -0.65}, {"member": "SiCl₄", "r²SCAN+rVV10": -0.41, "CCSD(T) on a cluster": -0.45, "HSE06-D3(BJ)": -0.49, "rev-vdW-DF2": -0.35, "RPBE": 0.25, "ωB97M-V": -0.45}, {"member": "SiHCl₃", "r²SCAN+rVV10": -0.42, "CCSD(T) on a cluster": -0.45, "HSE06-D3(BJ)": -0.54, "rev-vdW-DF2": -0.38, "RPBE": 0.2, "ωB97M-V": -0.46}, {"member": "SiMe₃Cl", "r²SCAN+rVV10": -0.56, "CCSD(T) on a cluster": -0.57, "HSE06-D3(BJ)": -0.66, "rev-vdW-DF2": -0.51, "RPBE": 0.11, "ωB97M-V": -0.58}, {"member": "Si₂Cl₆", "r²SCAN+rVV10": -0.6, "CCSD(T) on a cluster": -0.65, "HSE06-D3(BJ)": -0.68, "rev-vdW-DF2": -0.48, "RPBE": 0.51, "ωB97M-V": -0.66}], "agreement": {"margin": 0.03, "all methods but CCSD(T) on a cluster and RPBE": {"on_each_member's_sign": {"agree": 5, "disagree": 0}, "on_each_pair's_order": {"agree": 6, "disagree": 0, "too_close_to_tell": 4}}, "all methods": {"on_each_member's_sign": {"agree": 0, "disagree": 5}, "on_each_pair's_order": {"agree": 2, "disagree": 5, "too_close_to_tell": 3}}, "HSE06-D3(BJ) against r²SCAN+rVV10": {"on_each_member's_sign": {"agree": 5, "disagree": 0}, "on_each_pair's_order": {"agree": 7, "disagree": 0, "too_close_to_tell": 3}, "mean_difference": -0.096, "mean_absolute_difference_as_percent_of_the_mean_size": 18.5, "mean_absolute_difference_in_changes_between_members_as_percent_of_their_mean_size": 17.2}, "rev-vdW-DF2 against r²SCAN+rVV10": {"on_each_member's_sign": {"agree": 5, "disagree": 0}, "on_each_pair's_order": {"agree": 6, "disagree": 0, "too_close_to_tell": 4}, "mean_difference": 0.068, "mean_absolute_difference_as_percent_of_the_mean_size": 13.1, "mean_absolute_difference_in_changes_between_members_as_percent_of_their_mean_size": 31.0}, "ωB97M-V against r²SCAN+rVV10": {"on_each_member's_sign": {"agree": 5, "disagree": 0}, "on_each_pair's_order": {"agree": 8, "disagree": 0, "too_close_to_tell": 2}, "mean_difference": -0.04, "mean_absolute_difference_as_percent_of_the_mean_size": 7.7, "mean_absolute_difference_in_changes_between_members_as_percent_of_their_mean_size": 13.8}, "CCSD(T) on a cluster against r²SCAN+rVV10": {"on_each_member's_sign": {"agree": 5, "disagree": 0}, "on_each_pair's_order": {"agree": 8, "disagree": 0, "too_close_to_tell": 2}, "mean_difference": -0.034, "mean_absolute_difference_as_percent_of_the_mean_size": 6.5, "mean_absolute_difference_in_changes_between_members_as_percent_of_their_mean_size": 15.5}, "RPBE against r²SCAN+rVV10": {"on_each_member's_sign": {"agree": 0, "disagree": 5}, "on_each_pair's_order": {"agree": 2, "disagree": 5, "too_close_to_tell": 3}, "mean_difference": 0.786, "mean_absolute_difference_as_percent_of_the_mean_size": 151.2, "mean_absolute_difference_in_changes_between_members_as_percent_of_their_mean_size": 205.2}}}, {"quantity": "the reaction energy, in eV", "methods_and_checks": ["Plane-wave PAW DFT on slabs in the DFT code, with no zero-point terms. A learned potential proposed the structures, r²SCAN+rVV10 converged them, and any other method is a single point on those. This sort of step missed our check against measurements. Against 4 measured apparent activation energies, of silanes with silica's OH and of water with Al–CH₃, with zero-point terms added, r²SCAN+rVV10 was off by 0.27 eV on average (31% of their mean size), and too low in 2. On the same structures the error was 0.26 eV (30%) in HSE06-D3(BJ), 0.28 eV (33%) in rev-vdW-DF2, 0.48 eV (56%) in RPBE. Of 5 differences over 0.3 eV between those cases, r²SCAN+rVV10 had the right sign in 3, and was off by 0.45 eV (55%) on average. One reference was measured in supercritical CO₂, and one is our slope through two measured rates. No barrier of a metal precursor, or on a nitride, was checked. As a rough test of energies, one molecule's ligand exchanges in r²SCAN+rVV10 released this share of a whole cycle's measured heat, which includes the film's condensation: 72% for Al₂O₃. RPBE has no dispersion term, so can put a state that dispersion binds, as it does a large adsorbed molecule, far too high. The methods' agreement is therefore also counted without it. A value “on a cluster” is a hybrid's on the slab, corrected to the named method on a cluster that is cut from it, and so isn't independent of that hybrid's."], "members": [{"member": "Si(nPr)Cl₃", "note": "Its own record lists a doubt. In RPBE another of its products lies lower.", "r²SCAN+rVV10": -0.64, "HSE06-D3(BJ)": -0.73, "rev-vdW-DF2": -0.56, "RPBE": 0.18, "ωB97M-V": -0.7}, {"member": "SiCl₄", "r²SCAN+rVV10": -0.48, "CCSD(T) on a cluster": -0.59, "HSE06-D3(BJ)": -0.56, "rev-vdW-DF2": -0.41, "RPBE": -0.06, "ωB97M-V": -0.52}, {"member": "SiHCl₃", "r²SCAN+rVV10": -0.4, "CCSD(T) on a cluster": -0.49, "HSE06-D3(BJ)": -0.48, "rev-vdW-DF2": -0.34, "RPBE": -0.04, "ωB97M-V": -0.44}, {"member": "SiMe₃Cl", "r²SCAN+rVV10": -0.3, "HSE06-D3(BJ)": -0.38, "rev-vdW-DF2": -0.27, "RPBE": 0.18, "ωB97M-V": -0.36}, {"member": "Si₂Cl₆", "note": "In RPBE another of its products lies lower.", "r²SCAN+rVV10": -0.65, "HSE06-D3(BJ)": -0.78, "rev-vdW-DF2": -0.55, "RPBE": 0.24, "ωB97M-V": -0.72}], "agreement": {"margin": 0.03, "all methods but RPBE and CCSD(T) on a cluster": {"on_each_member's_sign": {"agree": 5, "disagree": 0}, "on_each_pair's_order": {"agree": 9, "disagree": 0, "too_close_to_tell": 1}}, "all methods": {"on_each_member's_sign": {"agree": 2, "disagree": 3}, "on_each_pair's_order": {"agree": 2, "disagree": 6, "too_close_to_tell": 2}}, "HSE06-D3(BJ) against r²SCAN+rVV10": {"on_each_member's_sign": {"agree": 5, "disagree": 0}, "on_each_pair's_order": {"agree": 9, "disagree": 0, "too_close_to_tell": 1}, "mean_difference": -0.092, "mean_absolute_difference_as_percent_of_the_mean_size": 18.6, "mean_absolute_difference_in_changes_between_members_as_percent_of_their_mean_size": 11.7}, "rev-vdW-DF2 against r²SCAN+rVV10": {"on_each_member's_sign": {"agree": 5, "disagree": 0}, "on_each_pair's_order": {"agree": 9, "disagree": 0, "too_close_to_tell": 1}, "mean_difference": 0.068, "mean_absolute_difference_as_percent_of_the_mean_size": 13.8, "mean_absolute_difference_in_changes_between_members_as_percent_of_their_mean_size": 17.0}, "ωB97M-V against r²SCAN+rVV10": {"on_each_member's_sign": {"agree": 5, "disagree": 0}, "on_each_pair's_order": {"agree": 9, "disagree": 0, "too_close_to_tell": 1}, "mean_difference": -0.054, "mean_absolute_difference_as_percent_of_the_mean_size": 10.9, "mean_absolute_difference_in_changes_between_members_as_percent_of_their_mean_size": 8.5}, "RPBE against r²SCAN+rVV10": {"on_each_member's_sign": {"agree": 2, "disagree": 3}, "on_each_pair's_order": {"agree": 2, "disagree": 5, "too_close_to_tell": 3}, "mean_difference": 0.594, "mean_absolute_difference_as_percent_of_the_mean_size": 120.2, "mean_absolute_difference_in_changes_between_members_as_percent_of_their_mean_size": 155.3}, "CCSD(T) on a cluster against r²SCAN+rVV10": {"on_each_member's_sign": {"agree": 2, "disagree": 0}, "on_each_pair's_order": {"agree": 1, "disagree": 0}, "mean_difference": -0.1, "mean_absolute_difference_as_percent_of_the_mean_size": 22.7, "mean_absolute_difference_in_changes_between_members_as_percent_of_their_mean_size": 25.0}}}]}